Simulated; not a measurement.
{"formula": "Se3S2", "space_group": "Cc", "property": "second-order optical susceptibility", "method": {"name": "r²SCAN perturbation theory to third order, for the electrons at low frequency with the ions held, on the structure from r²SCAN+rVV10", "program": "The DFT code, with our own scripts for the figures over directions", "known_error": "In our tests on 17 crystals with gaps over 1.5 eV in r²SCAN, a main entry was typically 15% from the one measured with infrared light and at worst 3 times it, in NaNO₂, and small entries were far rougher."}, "notes": ["The response has local fields but no excitons, and keeps r²SCAN's own gap, which is about 1.9 eV on its k-mesh, though a mesh can miss the band edges.", "d is half of χ⁽²⁾, in Voigt's notation with x along a, y along b and z normal to both. Symmetry, and Kleinman's at low frequency, gives the entries that aren't listed, and all change sign in the inverted crystal.", "A powder's d is Kurtz and Perry's root mean square over orientations, which ignores phase matching. The largest d is a size, without its sign.", "The remaining notes are on the crystal's structure and ground state.", "The gap in r²SCAN+rVV10 is typically 20 to 30% too narrow, by our tests."], "caution": "The crystal's structure or ground state is in some doubt; see the notes after the results.", "values": {"powder_d_pm_per_V": 16.8, "largest_d_with_pump_and_harmonic_polarised_alike_pm_per_V": 36.0, "light_polarised_for_that_d": "at θ = 83° from z and φ = 0° from x", "d_pm_per_V": {"d11": 34.6, "d13": -11.0, "d33": -9.97, "d31": 7.44, "d12": 5.22, "d32": 3.1}, "refractive_indices_for_light_polarised": {"along b": 1.994, "at θ = 51° from z and φ = 180° from x": 2.344, "at θ = 39° from z and φ = 0° from x": 2.548}, "miller_ratio_pm_per_V": 0.208}, "structure": {"cell": {"a": 8.909, "b": 13.42, "c": 5.981, "beta": 114.75}, "sites": [["Se", "4a", 0, 0.0622, 0], ["Se", "4a", 0.1406, 0.3355, 0.477], ["Se", "4a", 0.368, 0.1548, 0.9423], ["S", "4a", 0.2218, 0.179, 0.5437], ["S", "4a", 0.3651, 0.4371, 0.1092]], "relaxed_in": "r²SCAN+rVV10", "starting_structure": "a calculated one from the Open Quantum Materials Database"}, "ground_state": {"method": "r²SCAN+rVV10", "program": "dft", "energy_above_hull_meV_per_atom": 121, "magnetic_order": "none"}, "notes_on_the_results": {"notes": ["Miller's ratio is the powder's d over the cube of the mean linear susceptibility. The run bounds its own numerical error at 0.02 pm/V in an entry of d.", "The remaining notes are on the crystal's structure and ground state.", "The crystal's relaxation moved far from the starting structure."]}, "run_times": {"this_property": ["r²SCAN DFPT Raman tensors and χ⁽²⁾ with their ground state (10 atoms, 36 k-points, 96-point k-mesh for the density and further k-points of its own for the field's response): 3.4 min on 16 vCPUs (AMD EPYC)."]}}